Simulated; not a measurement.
{"formula": "MnPdS2", "space_group": "R-3m", "property": "relaxed structure and formation energy", "method": {"name": "r²SCAN", "program": "dft", "known_error": "On magnetic metals in our tests, it missed measured formation enthalpies by 0.08 eV per atom and volumes by 2% on average. Its competing phases and elements may have used any of our builds. Put on one zero, their energies agreed within 0.13 meV per atom in nine of ten, but about one magnetic run in fifty ended in another state."}, "notes": ["A learned potential took the relaxation's first steps, and DFT finished it. No distortion of lower symmetry was looked for, except any that an order of spins or orbitals brings, so the crystal may be unstable against one.", "The hull is built from a list of measured and predicted phases of these elements, in the same method. Most of those were relaxed by a learned potential and then loosely by DFT, which in a few left the potential's cell as it was.", "In our tests the cohesive energies of 22 transition metals missed by 0.4 eV per atom on average, and a compound carries its elements' errors in proportion.", "The states at the Fermi level are averaged over about 0.1 eV.", "Our list of phases has no other structure of this formula, so none was compared.", "Without a U, r²SCAN can turn an insulating sulfide or selenide with moments into a metal, as r²SCAN did GaV₄S₈ in our tests, though most such metals had no gap in HSE06 either.", "r²SCAN can give a metal moments that are too large, or that the real one lacks, and can choose the wrong order."], "structure": {"cell": {"a": 3.365, "c": 21.648}, "sites": [["Mn", "3a", 0, 0, 0], ["Pd", "3b", 0, 0, 0.5], ["S", "6c", 0, 0, 0.395]], "relaxed_in": "r²SCAN", "before_relaxation": {"source": "a calculated one from the Alexandria database", "space_group": "R-3m", "cell": {"a": 3.246, "c": 21.859}, "sites": [["Mn", "3a", 0, 0, 0], ["Pd", "3b", 0, 0, 0.5], ["S", "6c", 0, 0, 0.395]]}}, "values": {"formation_energy_eV_per_atom": -0.579, "energy_above_hull_meV_per_atom": 214, "cohesive_energy_eV_per_atom": 3.89, "band_gap_eV": 0.0, "states_at_fermi_level_per_eV_per_atom": 0.3, "unenhanced_sommerfeld_coefficient_mJ_per_K2_per_mol_of_atoms": 0.71, "density_g_per_cm3": 5.29, "volume_Å3_per_atom": 17.7, "magnetic_order": "antiferromagnetic", "kind_of_order_is_decided_in_this_method": true, "net_moment_μB_per_formula_unit": 0.0, "dimensions_of_bonding": 3, "is_polar": false, "nearest_neighbours_Å": {"Pd–S": 2.27, "Mn–S": 2.36}, "neighbours": {"Mn": "6 S at 2.36 Å [MnS₆ octahedron]", "Pd": "2 S at 2.27 Å (180° apart)", "S": "1 Pd at 2.27 Å and 3 Mn at 2.36 Å"}, "shortest_distances_of_other_pairs_Å": {"Mn–Mn": 3.37, "Pd–Pd": 3.37}, "lowest_mixture_of_other_formulas": [{"formula": "MnS", "space_group": "F-43m", "share_of_atoms": 0.5, "formation_energy_eV_per_atom": -1.12, "structure_is_from": "the Materials Project"}, {"formula": "PdS", "space_group": "P4_2/m", "share_of_atoms": 0.5, "formation_energy_eV_per_atom": -0.467, "structure_is_from": "the Materials Project"}], "energy_above_that_mixture_meV_per_atom": 214}, "notes_on_the_results": {"notes": ["Through its 6 S, Mn shares edges with 6 Mn. That count leaves out Pd.", "The formation energy is relative to antiferromagnetic δ-Mn (lower in r²SCAN than its usual form), fcc Pd (ferromagnetic in r²SCAN, unlike the real metal; the moments lower that metal by about 10 meV per Pd atom) and orthorhombic S₈.", "The MnS in the mixture lies 45 meV per atom below its usual form, which is in space group Fm-3m (COD 9008675)."]}, "run_times": {"relaxation_and_ground_state": ["The learned potential PET-OMat, first guess at the structure, which DFT may not use (4 atoms): 8 s on 4 vCPUs (AMD EPYC).", "r²SCAN single point, 8 runs (spin-polarised): from 7 s (4 atoms, 196 k-points) to 17 s (8 atoms, 256 k-points, light settings) on 4 vCPUs (AMD EPYC), summing to 94 s.", "r²SCAN single point, 5 runs (spin-polarised): from 9 s (16 atoms, 196 k-points, light settings) to 26 s (16 atoms, 400 k-points, light settings) on 16 vCPUs (AMD EPYC), summing to 83 s.", "r²SCAN relaxation (4 atoms, 722 k-points, spin-polarised, 6 steps): 19 s on 4 vCPUs (AMD EPYC).", "r²SCAN relaxation, 2 runs (spin-polarised, 5 steps): 18 s (4 atoms, 3,200 k-points) and 23 s (8 atoms, 1,600 k-points) on 16 vCPUs (AMD EPYC).", "r²SCAN single point with band energies, 3 runs (8 atoms, 1,600 k-points, spin-polarised): from 14 s (bands at 24 k-points) to 21 s (bands at 513 k-points) on 16 vCPUs (AMD EPYC), summing to 55 s.", "Together these used 56 vCPU-minutes."]}}